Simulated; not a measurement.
{"formula": "V11W2", "space_group": "R-3m", "property": "electric field gradients and quadrupole couplings", "method": {"name": "r²SCAN", "program": "dft", "known_error": "In our tests on 74 crystals, none a known magnet or with a U, 83 quadrupole couplings lay typically 10% from the measured ones, but small ones can be far off, and in four salts with nearly degenerate d orbitals Fe's Mössbauer splittings were mostly 1.6 to 3 times too large."}, "notes": ["The gradients are for atoms at rest. Vzz is the tensor's principal value of largest size. A coupling is the size of eQVzz/h, for the isotope's tabulated quadrupole moment Q (Stone, IAEA, INDC(NDS)-0833, 2021). A site's number counts its element's sites in the structure's order.", "Spin–orbit coupling is left out, which can move the gradients at and beside W. In our tests it moved some heavy elements' by next to nothing, and Bi's in Bi₂Se₃ by over half.", "We haven't compared a gradient at W with measurement, so the known error doesn't cover it.", "The gradients are those of the magnetic state, whose order, uneven filling of the orbitals or slight distortion can give a site a gradient or an asymmetry that the structure's symmetry forbids. Where it makes a site's atoms differ, the largest is given. An NQR line leaves out the hyperfine field of that order, which would split it.", "The remaining notes are on the crystal's structure and ground state.", "r²SCAN can give a metal moments that are too large, or that the real one lacks, and can choose the wrong order."], "caution": "Some of these results are doubtful; see the notes after them.", "values": {"sites": {"V1": {"Vzz_1e21_V_per_m2": 5.35, "asymmetry": 0.0, "Vzz_axis": "along c", "isotope": "51V", "quadrupole_coupling_size_MHz": 6.73, "highest_NQR_line_MHz": 1.44}, "V2": {"Vzz_1e21_V_per_m2": 0.5, "asymmetry": 0.09, "Vzz_axis": "along c (towards a neighbouring V)", "isotope": "51V", "quadrupole_coupling_size_MHz": 0.626, "highest_NQR_line_MHz": 0.134}, "V3": {"Vzz_1e21_V_per_m2": 2.68, "asymmetry": 0.02, "Vzz_axis": "along c (towards a neighbouring V)", "isotope": "51V", "quadrupole_coupling_size_MHz": 3.37, "highest_NQR_line_MHz": 0.723}, "V4": {"Vzz_1e21_V_per_m2": 3.37, "asymmetry": 0.22, "Vzz_axis": "at 31° to its shortest bond (to V)", "isotope": "51V", "quadrupole_coupling_size_MHz": 4.23, "highest_NQR_line_MHz": 0.903}, "W": {"Vzz_1e21_V_per_m2": -4.01, "asymmetry": 0.01}}}, "structure": {"cell": {"a": 4.877, "c": 26.324}, "sites": [["V", "3a", 0, 0, 0], ["V", "6c", 0, 0, 0.3523], ["V", "6c", 0, 0, 0.4562], ["V", "18h", 0.1649, 0.8351, 0.742], ["W", "6c", 0, 0, 0.1674]], "relaxed_in": "r²SCAN", "starting_structure": "a calculated one from the Open Quantum Materials Database"}, "ground_state": {"method": "r²SCAN", "program": "dft", "energy_above_hull_meV_per_atom": 77, "magnetic_order": "antiferromagnetic"}, "notes_on_the_results": {"notes": ["By Löwdin's projections, V1's d orbitals hold 4.11 electrons, and dxy + dx²−y² − (dxz + dyz)/2 − dz² is −0.23, with z along the axis of Vzz; V3's d orbitals hold 3.91 electrons, and dxy + dx²−y² − (dxz + dyz)/2 − dz² is −0.26, with z along the axis of Vzz; V4's d orbitals hold 4.07 electrons, and dxy + dx²−y² − (dxz + dyz)/2 − dz² is −0.17, with z along the axis of Vzz. These counts move charge from anions to cations, so they compare only between sites with like neighbours, and to about 0.03 electron. A positive imbalance makes Vzz more positive, but uneven p orbitals, which aren't counted, often outweigh it.", "At W, a coarser mesh of k-points may change the gradient by up to a quarter, or by 0.04 × 10²¹ V/m² where it is small."]}, "run_times": {"this_property": ["r²SCAN single point with electric field gradients, 2 runs (26 atoms, spin-polarised): 1.7 min (288 k-points) and 3.3 min (162 k-points) on 16 vCPUs.", "r²SCAN single point (26 atoms, 256 k-points, spin-polarised): 4.4 min on 16 vCPUs (Intel Xeon).", "Together these used 2.5 vCPU-hours."]}}